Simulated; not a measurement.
{"formula": "LaAu5Zn", "space_group": "I-4m2", "property": "band gap", "method": {"name": "HSE06, without phonons or spin–orbit coupling", "program": "dft", "known_error": "In our tests HSE06 closed several narrow gaps, of up to 0.3 eV, and an optical one of 0.75 eV. A zero can also be false where the real crystal has a lower symmetry."}, "values": {"band_gap_eV": 0.0, "band_gap_with_spin_orbit_eV": null}, "structure": {"cell": {"a": 7.16, "c": 5.345}, "sites": [["La", "2a", 0, 0, 0], ["Au", "2c", 0, 0.5, 0.25], ["Au", "8g", 0.3041, 0.3041, 0], ["Zn", "2d", 0, 0.5, 0.75]], "relaxed_in": "r²SCAN", "starting_structure": "a calculated one, made by putting other elements into a structure from the Materials Project or the Crystallography Open Database and relaxing it with the learned potential PET-OMat"}, "ground_state": {"method": "r²SCAN", "program": "dft", "energy_above_hull_meV_per_atom": 2, "band_gap_eV": 0.0, "band_gap_with_spin_orbit_eV": 0.0, "magnetic_order": "none"}, "notes_on_the_results": {"notes": ["HSE06 with spin–orbit coupling wasn't run, since so plain a metal would have no gap with it either."]}, "run_times": {"this_property": ["HSE06 single point with band energies (7 atoms, 5×5×5 k-mesh, bands at 11 k-points): 36 s on 16 vCPUs (AMD EPYC)."]}}